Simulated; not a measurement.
{"step": "Mo(CH2CHCH2)Cp(CO)2* → Mo(cyclo[CCHCHCHCH])(CH2CHCH2)(CO)2* + H*", "covered_by": "NH*, 8 in the cell, or 4.6 a nm²", "abbreviations": {"Cp": "cyclopentadienyl, C5H5"}, "face": "Mo(110)", "about": "Part of a network of reactions for the thermal atomic layer deposition of Mo on itself. The slab was cut from the crystal at rev-vdW-DF2's lattice (a = 3.149 Å), and is 6.7 Å thick, with its lowest 50% of atoms held. In rev-vdW-DF2's tests of this slab with Cl, CO and an adatom, a finer k-mesh than the energies' moved an energy of adsorption by up to 0.03 eV (1.5%), a wider cell (where the site was the same) by 0.02 eV (0.8%), and more held layers by 0.02 eV (0.9%), where the percentages are of those energies' mean size. ", "method": "Plane-wave PAW DFT in our DFT code. rev-vdW-DF2 made the structures and vibrations, from starts that learned potentials proposed, and r²SCAN+rVV10, optB88-vdW and RPBE are single points on those structures. optB88-vdW is close kin to rev-vdW-DF2, so their agreement shows little. RPBE has no dispersion, so it binds large fragments too weakly, to the slab and to each other. A star marks what is adsorbed. Energies are electronic, with no zero-point energy unless they say so. PET-MAD ran with D3 dispersion. The slab is Mo100, with its lowest 50 atoms held, in a cell of 1.75 nm² by 25 Å, with a dipole correction. Its k-mesh is 2×2 shifted for structures and 3×3 for energies, which are extrapolated from a Gaussian smearing of 0.2 eV. Each energy had a search for lower electronic states. rev-vdW-DF2's also tested for a magnet, and the other methods have spin only where it found one. In a bond or a structure the slab's atoms are marked (s) and the layer's (l), and z is from the slab's highest atom under the layer alone. Atoms count as bonded within 1.22 times the sum of their covalent radii plus 0.1 Å, and hollows of different stacking aren't told apart. Wavenumbers are with the slab held still, so by the reduced mass the stretch of a bond to one of its atoms is too low, by up to about half where that atom is much the lighter. The layer is held still too, so the stretch of a heavy atom's bond to one of its light atoms can be several times too low. The layer's copies are spectators, and whatever the equation names is added to them. Every structure has that same count, which stay whole on the slab but are arranged anew, and its energy is taken against the layer alone, as its own search arranged it, which needn't be the lowest way. What is added can squeeze the spectators into the rest of a small cell, which can cost more than on a wide face at this coverage. Only a metal atom that is added, bare or in a complex, may bond to spectators, and not if one of its ligands is their like. Any other bond to one counts as another species, and so as another step. Whether such a layer would form, or last at a process's temperature, isn't tested here. Each reactant and product is at its lowest found, in a cell of its own with the whole layer. But Mo(CH2CHCH2)Cp(CO)2* was sought by landing the free molecule, so a lower form may lie behind a barrier. A path may pass through such a form, and the values still count from the given one.", "the_layer_alone_in_rev-vdW-DF2": {"copies_by_their_bonds": {"N to 3 Mo": 6, "N to 4 Mo": 2}}, "search": "The learned potential PET-MAD began 18 scans and 40 guesses with the bonds half made, tried tops in 112 further arrangements of the spectators, and refined the lowest. DFT tried 3 of its lowest paths, and a lower one may exist. Moves between sites, of the spectators too, are taken to be faster than the step.", "known_errors": ["Against 15 barriers of small molecules on Ru, Rh, Ir and NiAl, derived from measurements (three are those of functionals that match molecular beams, one of them RPBE), the mean absolute error was 0.41 eV (46% of the mean size) in rev-vdW-DF2, 0.50 (55%) in r²SCAN+rVV10, 0.35 (39%) in optB88-vdW and 0.16 (18%) in RPBE. On average rev-vdW-DF2 put the 7 from the gas 0.56 eV (77%) too low, the 5 splittings on the surface 0.29 eV (31%) too low and the 3 recombinations 0.28 eV (22%) too high. In rev-vdW-DF2, 29 differences between them of over 0.2 eV (0.87 on average) were 58% off, and 86% had the right sign. So rev-vdW-DF2 missed our pass mark (0.2 eV and 25%, with differences under 50% off and 85% right in sign). RPBE met it. Trends between faces are barely tested. No measured case had a halogen, a precursor or a large ligand, or was on Mo or a silicide.", "In all 26 whole reactions that were checked against tabulated enthalpies (of metal halides, carbonyls and RuO₄), all four methods put the way from the gaseous precursor to the film too far uphill, by a mean 1.6 to 1.9 eV a molecule (47% to 57% of the mean size). Their spread doesn't show this error, and how it's shared among the steps is unknown.", "That check is of clean faces. Among spectators only two values were checked, water's binding among O on Ru and CO's barrier to burning among O on Rh (with 0.44 of a layer, against the measured 0.5), and the mean absolute error was 0.18 eV (20% of the mean size) in rev-vdW-DF2, 0.33 (37%) in r²SCAN+rVV10, 0.18 (21%) in optB88-vdW and 0.27 (30%) in RPBE. These are too few for a pass.", "A lower arrangement may exist. A fragment that is no step's reactant has seldom had such a start.", "Of 161 random states and tops on covered faces, a search twice as long from another seed found one lower by over 0.1 eV for 29 (18%), by 1.12 eV at most, and only a higher one for 25. It found one for 1 of the 2 that had none.", "In 14 random cases with no spin in the narrower cells, VASP's r²SCAN+rVV10 gave the saddles' heights over their two ends within 0.008 eV of this program's on average (1.0% of their mean size), and 0.04 eV at worst."], "outcome": "The top is a saddle that was converged on DFT's forces, with a negative curvature along its mode. DFT relaxations from its two sides gave the structures before and after it. Those could stop at 0.05 eV/Å, so either may be a shelf and no true minimum.", "top_above_the_reactants_eV": {"covered": {"rev-vdW-DF2": 1.51, "r²SCAN+rVV10": 1.61, "optB88-vdW": 1.62, "RPBE": 1.84, "range": "0.33 eV, 20% of their mean size (0.11 eV without RPBE)"}, "clean": {"rev-vdW-DF2": 0.95, "r²SCAN+rVV10": 1.1, "optB88-vdW": 1.05, "RPBE": 1.28}}, "top_above_the_free_molecule_eV": {"covered": {"rev-vdW-DF2": -3.27, "r²SCAN+rVV10": -3.64, "optB88-vdW": -2.85, "RPBE": 0.09, "range": "3.73 eV, 151% of their mean size (0.79 eV without RPBE)", "signs": "differ, but only by RPBE's"}, "clean": {"rev-vdW-DF2": -4.22, "r²SCAN+rVV10": -4.65, "optB88-vdW": -3.81, "RPBE": -1.05}}, "rise_of_the_top_from_the_clean_face_eV": {"rev-vdW-DF2": 0.95, "r²SCAN+rVV10": 1.01, "optB88-vdW": 0.96, "RPBE": 1.14, "range": "0.19 eV, 19% of their mean size (0.06 eV without RPBE)", "signs": "agree"}, "entrance": "PET-MAD pressed the molecule through the layer onto the slab and lifted it off in several ways, and DFT relaxed only the highest point of the lowest one or two, with the height of its centre held and springs that keep its bonds from stretching far, which can raise it. A point whose layer then moved by over 0.8 Å is passed over, so the easiest way in may be lower. It lay 3.9 Å from the slab, and at -0.33 eV against the free molecule in rev-vdW-DF2. So no clear barrier over the gas was seen, but the potential may hide one further in. The layer moved by up to 0.3 Å in that relaxation, so a point further in may lie higher.", "rates": {"about": "By transition-state theory, at kT/h over the highest in free energy of the top and the two sides, with no tunnelling, diffusion or count of equivalent paths. Where two fragments meet, a constant is per site, and is to be multiplied by both coverages. The adsorbate's atoms vibrate harmonically on a rigid slab, with imaginary modes and those under 50 cm⁻¹ raised to that, which understates the entropy of what is loosely bound. They leave out the layer's own vibrations and the entropy of its arrangements. The products apart have no energy here, so no rise to them is counted.", "°C": [200, 300, 400], "forward": {"rev-vdW-DF2_zero_point_change_to_the_top_eV": -0.18, "rev-vdW-DF2_prefactor_over_the_top_at_300_°C_per_s": "3.5e+12", "log10_rate_constant_per_s": {"rev-vdW-DF2": [-1.7, 0.9, 2.7], "r²SCAN+rVV10": [-2.8, 0.0, 1.9], "optB88-vdW": [-2.8, -0.1, 1.9], "RPBE": [-5.2, -2.0, 0.2], "range": [3.5, 2.9, 2.5], "range_without_RPBE": [1.1, 1.0, 0.8]}}, "from_the_gas": {"about": "Of an ideal gas that is trapped at every collision, and then either leaves or takes this step, on 15 sites a nm². It assumes a free way to where the path begins, which may be a ready hole in the layer, so the real chance may be orders of magnitude lower.", "collisions_per_site_and_s_at_10_Pa": [5000.0, 4600.0, 4200.0], "log10_chance_per_collision_if_the_way_in_is_free": {"rev-vdW-DF2": [0.0, 0.0, 0.0], "r²SCAN+rVV10": [0.0, 0.0, 0.0], "optB88-vdW": [0.0, 0.0, 0.0], "RPBE": [-5.9, -6.3, -6.4], "range": [5.9, 6.3, 6.4], "range_without_RPBE": [0.0, 0.0, 0.0]}}}, "in_rev-vdW-DF2": {"apart": {"Mo(CH2CHCH2)Cp(CO)2*": "Mo to 4 Mo; C to 3 Mo (×3); H to 1 Mo; C to 1 Mo; C to 2 Mo; O to 2 Mo (×2)"}, "along_the_path": {"before": {"eV_against_the_top_on_the_structures_mesh": -0.76, "parting_C14–H15_Å": 1.09, "bonded": "Mo to 4 Mo; C to 2 Mo (×3); H to 1 Mo; C to 3 Mo (×2); O to 1 Mo (×2)"}, "top": {"eV_against_the_top_on_the_structures_mesh": 0.0, "parting_C14–H15_Å": 1.46, "bonded": "Mo to 4 Mo; C to 2 Mo (×3); H to 1 Mo (×2); C to 1 Mo; C to 3 Mo (×2); O to 1 Mo (×2)"}, "after": {"eV_against_the_top_on_the_structures_mesh": -1.03, "parting_C14–H15_Å": 2.89, "bonded": "Mo to 4 Mo; C to 2 Mo (×3); H to 1 Mo; C to 1 Mo; H to 3 Mo; C to 3 Mo (×2); O to 1 Mo (×2)"}}, "at_the_top": {"bonds_to_the_slab_Å": {"Mo1–Mo(s)": [2.54, 2.9, 2.91, 3.21], "C2–Mo(s)": [2.27, 2.38], "H3–Mo(s)": [2.11], "C5–Mo(s)": [2.41, 2.48], "C7–Mo(s)": [2.23, 2.5], "C14–Mo(s)": [2.29], "H15–Mo(s)": [1.83], "C20–Mo(s)": [2.1, 2.21, 2.35], "O21–Mo(s)": [2.12], "C22–Mo(s)": [2.15, 2.2, 2.24], "O23–Mo(s)": [2.17]}, "own_bonds_Å": {"Mo1–C5": 2.57, "C2–C5": 1.47, "Mo1–H6": 2.08, "C5–H6": 1.14, "C5–C7": 1.5, "Mo1–C10": 2.3, "Mo1–C12": 2.31, "C10–C12": 1.43, "Mo1–C14": 2.39, "C12–C14": 1.46, "Mo1–C16": 2.36, "C14–C16": 1.45, "Mo1–C18": 2.32, "C10–C18": 1.43, "C16–C18": 1.43, "Mo1–C20": 2.28, "C20–O21": 1.32, "Mo1–C22": 2.19, "C22–O23": 1.31}, "bader_charge_e": -3.13, "bader_charges_e": {"Mo1": 0.98, "C2": -0.36, "C5": -0.27, "C7": -0.33, "C10": -0.15, "C12": -0.15, "C14": -0.32, "C16": -0.11, "C18": -0.15, "C20": -0.12, "O21": -1.08, "C22": -0.14, "O23": -1.08}, "work_function_eV": {"the_layer_alone": 3.69, "with_it": 3.48}, "wavenumbers_cm-1": "1008i 83 103 143 162 167 175 187 209 214 235 275 290 299 319 326 331 345 362 371 374 413 424 452 468 493 513 519 570 600 617 684 765 791 805 819 841 855 886 949 976 982 1009 1010 1032 1039 1077 1080 1151 1161 1167 1171 1207 1262 1319 1345 1360 1377 1379 1576 2503 2549 2732 2999 3001 3053 3116 3131 3145", "to_the_nearest_spectators_Å": ["H8–N(l) 2.54", "O23–N(l) 2.79", "H17–H(l) 2.90"], "structure_Å": "Mo1 0.00 0.00 2.01; C2 -3.02 -1.79 1.82; H3 -4.15 -1.87 1.91; H4 -2.59 -2.59 2.44; C5 -2.54 -0.42 2.06; H6 -1.83 -0.32 2.95; C7 -3.51 0.72 1.97; H8 -4.56 0.34 2.08; H9 -3.35 1.52 2.70; C10 1.23 -0.51 3.88; H11 0.92 -1.31 4.54; C12 2.09 -0.63 2.74; H13 2.56 -1.56 2.43; C14 2.29 0.66 2.10; H15 3.67 0.98 1.74; C16 1.51 1.57 2.92; H17 1.37 2.63 2.71; C18 0.86 0.87 3.98; H19 0.21 1.32 4.73; C20 -0.97 1.98 1.44; O21 -0.80 3.13 2.05; C22 -0.14 -2.11 1.42; O23 -0.09 -3.22 2.12; Mo(s) 1.29 -1.47 -0.13; Mo(s) 0.43 1.10 -0.24; Mo(s) -1.64 -1.41 0.06; Mo(s) -2.35 1.11 0.11; Mo(s) -4.30 -1.61 -0.17; Mo(s) -5.01 1.00 -0.01; Mo(s) 3.11 1.04 0.00; Mo(s) -0.50 3.59 0.01; Mo(s) -0.41 -3.88 0.08; N(l) -6.41 1.85 1.24; N(l) -1.48 -5.38 1.04; H(l) 3.12 4.86 2.12"}}, "doubts": ["Some of these results are doubtful; see the notes after them."], "notes_on_the_results": {"doubts": ["On PET-MAD 19 of 112 starts of Mo(CH2CHCH2)Cp(CO)2* on the clean face broke up, so it may split as it lands. Its state is only the lowest that stayed whole."]}, "run_times": ["a search for a fragment's layers with the learned potential PET-MAD (158 atoms): 1,638 s on 16 vCPUs (AMD EPYC).", "anneals by molecular dynamics, and relaxations with a learned potential, and not DFT (116 atoms): 90 s on one shared H100.", "relaxations with a learned potential, and not DFT (116 atoms): 1 s on one shared H100.", "rev-vdW-DF2 relaxation of a slab in our DFT code, 4 runs (116 atoms): 128 to 155 s each on 16 vCPUs (AMD EPYC).", "rev-vdW-DF2 single point on a slab in our DFT code, with a search for lower electronic states, 3 runs (116 atoms): 83 to 622 s each on 16 vCPUs (AMD EPYC).", "a search for a fragment's poses with the learned potential PET-MAD (123 atoms): 1,533 s on 16 vCPUs (AMD EPYC).", "a search for a step's saddles with the learned potential PET-MAD, 2 runs (123 to 139 atoms): 1,959 to 4,248 s each on 16 vCPUs (AMD EPYC).", "a search for a fragment's poses among spectators with the learned potential PET-MAD (139 atoms): 2,798 s on 16 vCPUs (AMD EPYC).", "rev-vdW-DF2 search for a saddle and its ends in our DFT code, with the learned potential PET-MAD choosing the steps (139 atoms): 2,807 s on 16 vCPUs (AMD EPYC).", "r²SCAN+rVV10 single point on a slab in our DFT code, with a search for lower electronic states, 2 runs (116 to 139 atoms): 386 to 717 s each on 16 vCPUs (AMD EPYC, Intel Xeon).", "optB88-vdW single point on a slab in our DFT code, with a search for lower electronic states, 2 runs (116 to 139 atoms): 137 to 223 s each on 16 vCPUs (AMD EPYC, Intel Xeon).", "RPBE single point on a slab in our DFT code, with a search for lower electronic states, 2 runs (116 to 139 atoms): 105 to 323 s each on 16 vCPUs (AMD EPYC, Intel Xeon).", "a run of our DFT code that needed more memory (139 atoms): 609 s on 16 vCPUs (Intel Xeon).", "rev-vdW-DF2 single point on a slab in our DFT code, with a search for lower electronic states (139 atoms): 319 s on 32 vCPUs (AMD EPYC).", "rev-vdW-DF2 force constants of an adsorbate by finite differences in our DFT code, 4 runs (139 atoms): 1,421 to 3,464 s each on 16 vCPUs (AMD EPYC, Intel Xeon)."]}